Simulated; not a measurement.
{"formula": "TlCuHgSe2", "space_group": "P2/c", "property": "orbital make-up of the electronic states", "method": {"name": "r²SCAN+rVV10, with Löwdin's projections of the states", "program": "our DFT code", "known_error": "In our tests on 61 crystals, our DFT code and VASP agreed within 0.05 eV on a centre and 1 point on a share nine times in ten, but another choice of orbitals often changes a share by 10 to 60% of itself, and typically moves a centre by 0.1 eV, or by 0.3 for an early metal's d and 0.7 for a metal's p."}, "notes": ["Our DFT code projects the states on free atoms' orbitals, made orthogonal by Löwdin's method, and our own script averages over energy, so counts and shares are approximate.", "A shell's centre is the mean energy of the middle 80% of its filled states, over all its element's atoms, and its marks are the means around their 10% and 90% points. Its count includes its share of the bonds, so a formally empty shell has one too.", "Energies are from the valence-band top, and states are counted down to −12 eV, or −17 for Tl 6s, Tl 6p, Hg 5d and Se 4p. A shell may have gaps between its marks, so its centre is a mean and needn't be a level. Weight in a distant band can pull a mark far out, and the centre too.", "The shares of the highest filled and the lowest empty state are means over any states that are degenerate with them. Those within 0.3 eV can differ, since a flatter band nearby can outweigh that state.", "These states are calculated without spin–orbit coupling, which would split Hg 5d, Se 4p and Tl 6p, and could mix or swap the make-up of the band edges.", "The remaining notes are on the crystal's structure and ground state.", "r²SCAN+rVV10 puts Cu's and Ag's filled d levels too high, so such a compound's gap is typically 0.6 to 1.1 eV too narrow, and can close."], "caution": "Some of these results are doubtful; see the notes after them.", "structure": {"cell": {"a": 7.046, "b": 5.136, "c": 7.492, "beta": 104.37}, "sites": [["Tl", "2e", 0, 0.3203, 0.25], ["Cu", "2b", 0.5, 0.5, 0], ["Hg", "2f", 0.5, 0.9174, 0.25], ["Se", "4g", 0.255, 0.2079, 0.9639]], "relaxed_in": "r²SCAN+rVV10", "starting_structure": "a calculated one from the Alexandria database"}, "values": {"filled_shells": {"Tl 6s": {"electrons_per_atom": 1.9, "centre_eV": -5.06, "lower_mark_eV": -6.9, "upper_mark_eV": -1.5}, "Tl 6p": {"electrons_per_atom": 1.0, "centre_eV": null, "lower_mark_eV": null, "upper_mark_eV": -1.4}, "Cu 3d": {"electrons_per_atom": 9.7, "centre_eV": -2.48, "lower_mark_eV": -3.8, "upper_mark_eV": -1.6}, "Hg 5d": {"electrons_per_atom": 9.9, "centre_eV": -7.37, "lower_mark_eV": -7.7, "upper_mark_eV": -6.4}, "Se 4p": {"electrons_per_atom": 4.8, "centre_eV": -3.09, "lower_mark_eV": -6.3, "upper_mark_eV": -1.1}}, "shares_within_0.3_eV_of_the_valence_band_top_percent": {"Se 4p": 58, "Tl 6s": 15, "Cu 3d": 11, "Tl 6p": 5, "Hg 5d": 4, "the rest": 8}, "shares_within_0.3_eV_of_the_conduction_band_bottom_percent": {"Tl 6p": 25, "Se 4p": 23, "Cu 3d": 1, "Tl 6s": 1, "Hg 5d": 1, "the rest": 49}, "shares_of_the_highest_filled_state_percent": {"Se 4p": 53, "Tl 6s": 15, "Cu 3d": 10, "Tl 6p": 7, "Hg 5d": 3, "the rest": 11}, "shares_of_the_lowest_empty_state_percent": {"Tl 6p": 30, "Se 4p": 18, "Hg 5d": 1, "the rest": 51}}, "ground_state": {"method": "r²SCAN+rVV10", "program": "our DFT code", "energy_above_hull_meV_per_atom": 86, "magnetic_order": "none"}, "notes_on_the_results": {"notes": ["Part of Tl 6p lies far down, among the s bands, which pull its lower mark down to −13.6 eV, and can pull its centre too, which comes out at −4.94 eV, so neither is given as a value.", "The rest of the states lies in shells that aren't named, such as most elements' outer s, or in no orbital, as between the atoms. At the conduction-band bottom it is so large that the named shells are a poor description. Most metals' empty p shells aren't projected on, so their neighbours' counts and shares take in part of that weight."]}, "run_times": {"this_property": ["Our DFT code, r²SCAN+rVV10 single point with density of states (10 atoms, 120 k-points, 704-point k-mesh for the density of states): 40 s on 16 vCPUs (Intel Xeon)."]}}